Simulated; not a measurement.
{"material": "amorphous SiO₂/largely crystalline HfO₂ with an oxide layer of 75% Pr and 25% Gd", "family": "dipole layers between amorphous silica and largely crystalline hafnia", "design": {"dopant": "Pr", "codopant": "Gd", "share": 25}, "added_cations_1e14_per_cm2": {"Gd": 1.81, "Pr": 5.44}, "method": "Learned potentials made this structure. NEP89 quenched the two films, and PET-MAD relaxed them, and then, with every mass set to 25 u, melted the middle of the stack at 5000 K, held it at 3200 K for 4.5 ps, cooled it to 1400 K in 9 ps and then to 100 K, and relaxed it. r²SCAN in VASP at 420 eV (PAW, Γ point, dipole correction) then relaxed it for up to 12 steps, towards 0.12 eV/Å. Atoms tagged 0 stayed where the potentials put them, and those tagged 2 moved as one body. A threshold shift is the vacuum step of a blank, which is the same stack with a layer of HfO₂, less this stack's. The learned potential is poor for open 4f shells, so it melted Y in place of Gd, and only the DFT relaxation tells the two apart. There Gd is trivalent, with its 4f electrons held in the core, so their levels are left out of the gap. The learned potential is poor for open 4f shells, so it melted La in place of Pr, and only the DFT relaxation tells the two apart. There Pr is trivalent, with its 4f electrons held in the core, so their levels are left out of the gap. Our DFT code has no PAW file of Eu, Gd or Yb with 4f in the core, so VASP calculated these cells. The undoped ones are our DFT code's.", "check_against_measurements": "This method missed its check: for six elements, differences between mean shifts were 0.32 V off, where 0.25 was allowed and predicting no change gives 0.44. That supports a large change's direction, and not its size. The other quantities are unchecked. Measured with Gd alone, in other stacks: about −0.35 V from a cap of unknown dose, though +0.11 V without the gate's silicon overlayer (Caraveo-Frescas et al., Applied Physics Letters, 2012). No measured shift was compared for Pr.", "limits": "There is no silicon channel, gate metal or fixed charge, and the layer was put at the interface by hand. The potentials have no explicit long-range electrostatics. PET-MAD's energies favour large dipoles more than r²SCAN's do, so it probably exaggerates differences between layers. The slab's free faces can set its gap. The melt's height is fixed by an assumed volume for each oxide, which the added thickness mostly repeats.", "note": "This is one small glass. Its step scatters from glass to glass by 0.6 to 1.2 V, depending on the layer, so only the mean of many is a prediction. A state's shares are of its weight inside VASP's PAW spheres, and another division would give other shares.", "caution": "Some of these results are doubtful; see the notes after them.", "zero_of_the_shifts": "The blank only adds HfO₂ to HfO₂, which should shift nothing, yet its vacuum step lies 0.26 ± 0.05 V from that of the stack with no layer, for an unknown cause. So the zero of these shifts is unsure by about that much, and those from the blank were mostly more negative than the measured ones.", "threshold_shift_of_all_cells_V": {"mean": -0.551, "standard_error": 0.065, "cells": 128, "mean_from_the_stack_with_no_layer": -0.287}, "r2SCAN": {"vacuum_step_hafnia_less_silica_eV": -0.502, "slab_gap_eV": 4.023, "highest_filled_state_shares": {"Si": 0.0, "O": 0.94, "Hf": 0.03, "Pr": 0.01, "Gd": 0.02}, "lowest_empty_state_shares": {"Si": 0.33, "O": 0.5, "Hf": 0.01, "Pr": 0.15, "Gd": 0.01}, "threshold_shift_V": -1.041, "largest_force_left_eV_per_angstrom": 1.426, "dopants": {"Gd": {"effective_coordination_number": 5.51, "oxygen_bond_angstrom": 2.317, "share_of_its_oxygens_on_Si": 0.4, "share_of_its_oxygens_on_Hf": 0.6}, "Pr": {"effective_coordination_number": 5.44, "oxygen_bond_angstrom": 2.401, "share_of_its_oxygens_on_Si": 0.32, "share_of_its_oxygens_on_Hf": 0.55}}, "Si_O_Si_bridges": 44, "oxygens_on_one_Si": 8, "O_O_bonds": 0}, "structure_from_the_learned_potentials": {"cell_angstrom": [10.5, 10.5, 29.0], "elements": "Si O Si Si Si O O O O Si O O Si O O O O O Si O O Si O O Si Si O Si O Si O O O O Si O O Si O Si O O O Si Si O Si Si Si O Si O O O Si O O O O O O O O Si O O O O O Si O O Hf O Hf O O O O O O Hf O O O Hf Hf O Hf O O Hf Hf Hf O O Hf O Hf O O Hf Hf Hf O Hf O O O Hf O O Hf Hf Hf O O O O O O Hf O O Hf O O O O O O O O O O Hf O O Hf Hf O O O O O O O Pr O Pr O O Gd O O Gd Pr O Pr O Pr Pr O O", "tags": "00001001110001000001110011011001110110111000011011000011100110111100100022121212221221212222211121112112212222112212212112211122222111111211111111111111111111111111", "positions_angstrom": [[8.664, 9.329, 6.032], [10.185, 8.838, 5.971], [7.684, 6.596, 5.885], [7.259, 2.282, 8.31], [6.404, 8.929, 10.708], [2.057, 10.131, 5.953], [5.978, 1.662, 7.517], [3.562, 6.039, 11.94], [3.604, 5.307, 16.463], [2.81, 2.38, 8.917], [9.453, 3.037, 5.038], [3.985, 9.291, 7.428], [4.941, 5.082, 6.058], [9.858, 9.922, 9.779], [10.035, 4.465, 7.287], [1.264, 8.725, 8.016], [8.048, 9.364, 7.552], [1.68, 3.224, 8.084], [7.469, 8.053, 8.351], [4.089, 7.479, 15.138], [3.753, 7.444, 9.662], [10.486, 1.31, 13.11], [6.226, 5.941, 5.542], [8.746, 0.332, 5.421], [5.291, 4.412, 8.998], [4.562, 6.677, 10.891], [8.416, 2.32, 7.195], [8.73, 0.351, 10.54], [4.147, 3.281, 9.166], [5.539, 1.998, 5.971], [4.389, 0.881, 5.701], [1.946, 5.37, 13.855], [9.783, 7.313, 9.055], [7.921, 1.382, 9.549], [3.386, 0.126, 6.742], [2.375, 1.922, 10.404], [0.572, 5.087, 9.718], [2.026, 5.938, 5.905], [7.404, 10.098, 11.359], [4.707, 6.037, 15.474], [6.761, 3.682, 8.945], [6.88, 1.986, 5.048], [7.811, 8.13, 5.283], [4.512, 8.522, 8.729], [0.859, 4.606, 8.201], [9.481, 1.13, 11.757], [2.836, 1.89, 11.984], [1.22, 8.806, 6.395], [3.274, 4.919, 13.125], [5.418, 5.45, 10.235], [9.922, 4.499, 5.658], [8.8, 5.603, 5.262], [1.813, 5.718, 7.506], [5.887, 7.891, 8.21], [10.426, 6.472, 10.357], [3.146, 3.422, 12.474], [5.605, 7.79, 11.581], [4.932, 5.23, 7.661], [3.539, 5.602, 5.439], [10.052, 0.351, 14.323], [1.572, 1.151, 12.744], [0.9, 5.006, 5.142], [5.216, 9.615, 9.821], [0.262, 8.6, 9.319], [7.602, 8.157, 9.94], [0.959, 7.799, 10.592], [4.967, 3.49, 5.747], [1.839, 7.519, 5.652], [10.294, 2.845, 13.57], [8.409, 1.913, 5.624], [7.998, 6.759, 7.499], [3.024, 1.074, 7.986], [6.204, 5.245, 22.436], [7.315, 3.495, 22.146], [4.54, 10.428, 19.823], [10.036, 10.493, 21.948], [0.474, 0.058, 18.25], [7.646, 1.746, 23.96], [5.874, 5.183, 20.363], [4.837, 1.742, 23.912], [10.036, 3.488, 21.944], [3.539, 10.492, 23.535], [2.764, 6.988, 18.328], [2.067, 10.492, 22.143], [7.317, 10.497, 22.146], [1.812, 8.769, 18.454], [0.952, 1.742, 22.425], [5.717, 6.944, 18.38], [0.954, 8.742, 22.428], [2.395, 8.743, 23.958], [2.394, 1.745, 23.951], [8.791, 3.492, 23.533], [0.953, 5.241, 22.426], [9.882, 3.705, 19.752], [8.761, 1.991, 19.66], [7.987, 8.736, 16.566], [6.204, 8.746, 22.434], [8.835, 4.445, 17.966], [9.933, 6.921, 19.829], [8.598, 5.212, 20.325], [4.788, 10.495, 21.952], [4.332, 6.962, 19.83], [2.336, 4.959, 17.984], [8.791, 10.495, 23.535], [7.648, 5.243, 23.962], [2.004, 1.702, 18.547], [10.089, 1.743, 23.904], [4.838, 5.244, 23.911], [2.066, 6.992, 22.144], [6.201, 1.746, 22.435], [5.905, 8.783, 20.254], [3.149, 10.479, 18.154], [3.54, 6.991, 23.536], [3.537, 3.492, 23.535], [9.878, 0.193, 19.899], [10.034, 6.991, 21.944], [4.837, 8.742, 23.908], [5.801, 10.474, 18.121], [2.394, 5.242, 23.957], [0.443, 8.783, 20.282], [5.972, 1.644, 20.251], [8.793, 6.993, 23.536], [7.647, 8.749, 23.962], [0.72, 1.756, 20.292], [4.626, 3.358, 19.785], [3.459, 5.082, 19.801], [4.786, 6.993, 21.951], [10.089, 5.24, 23.901], [4.786, 3.493, 21.953], [2.066, 3.494, 22.14], [10.089, 8.738, 23.904], [3.41, 3.169, 18.107], [0.123, 7.617, 18.058], [3.304, 8.761, 20.013], [3.43, 1.666, 20.096], [6.917, 8.695, 18.249], [0.693, 5.358, 20.127], [7.316, 6.996, 22.151], [7.208, 1.506, 18.466], [7.173, 5.333, 18.867], [1.789, 9.021, 16.383], [8.2, 10.099, 19.029], [0.834, 5.32, 16.587], [8.641, 4.548, 14.952], [0.818, 3.394, 18.317], [8.063, 1.921, 16.723], [10.297, 7.708, 15.073], [10.278, 3.161, 16.055], [6.24, 5.777, 15.978], [8.725, 4.245, 12.711], [6.218, 3.447, 18.357], [9.515, 6.051, 11.569], [1.842, 6.897, 15.39], [4.616, 4.992, 14.119], [6.978, 2.834, 13.345], [10.062, 9.586, 16.087], [6.136, 0.856, 13.261], [5.223, 1.392, 15.231], [6.455, 3.408, 15.598], [1.729, 1.65, 16.429], [8.934, 6.469, 16.267], [3.291, 0.251, 15.751], [4.115, 0.988, 12.336], [8.19, 7.159, 18.806]]}, "structure_after_r2SCAN": {"cell_angstrom": [10.5, 10.5, 29.0], "elements": "Si O Si Si Si O O O O Si O O Si O O O O O Si O O Si O O Si Si O Si O Si O O O O Si O O Si O Si O O O Si Si O Si Si Si O Si O O O Si O O O O O O O O Si O O O O O Si O O Hf O Hf O O O O O O Hf O O O Hf Hf O Hf O O Hf Hf Hf O O Hf O Hf O O Hf Hf Hf O Hf O O O Hf O O Hf Hf Hf O O O O O O Hf O O Hf O O O O O O O O O O Hf O O Hf Hf O O O O O O O Pr O Pr O O Gd O O Gd Pr O Pr O Pr Pr O O", "tags": "00001001110001000001110011011001110110111000011011000011100110111100100022121212221221212222211121112112212222112212212112211122222111111211111111111111111111111111", "positions_angstrom": [[8.664, 9.329, 6.032], [10.185, 8.838, 5.971], [7.684, 6.596, 5.885], [7.259, 2.282, 8.31], [6.357, 8.927, 10.75], [2.057, 10.131, 5.953], [5.978, 1.662, 7.517], [3.367, 5.997, 11.648], [2.501, 6.101, 16.112], [2.785, 2.371, 8.935], [9.453, 3.037, 5.038], [3.985, 9.291, 7.428], [4.941, 5.082, 6.058], [9.799, 9.924, 9.795], [10.035, 4.465, 7.287], [1.264, 8.725, 8.016], [8.048, 9.364, 7.552], [1.68, 3.224, 8.084], [7.469, 8.053, 8.351], [3.379, 8.062, 14.737], [3.722, 7.4, 9.552], [9.94, 1.896, 12.887], [6.226, 5.941, 5.542], [8.746, 0.332, 5.421], [5.278, 4.393, 8.994], [4.499, 6.663, 10.798], [8.416, 2.32, 7.195], [8.585, 0.316, 10.502], [4.137, 3.263, 9.176], [5.539, 1.998, 5.971], [4.389, 0.881, 5.701], [1.344, 5.956, 13.269], [9.75, 7.361, 8.947], [7.769, 1.254, 9.455], [3.386, 0.126, 6.742], [2.291, 1.972, 10.426], [0.532, 5.115, 9.699], [2.026, 5.938, 5.905], [7.299, 10.112, 11.421], [3.802, 6.649, 15.297], [6.772, 3.686, 8.967], [6.88, 1.986, 5.048], [7.811, 8.13, 5.283], [4.512, 8.522, 8.729], [0.859, 4.606, 8.201], [9.297, 1.348, 11.492], [2.484, 2.061, 12.059], [1.22, 8.806, 6.395], [2.72, 5.202, 12.919], [5.459, 5.438, 10.234], [9.922, 4.499, 5.658], [8.8, 5.603, 5.262], [1.813, 5.718, 7.506], [5.887, 7.891, 8.21], [10.302, 6.48, 10.282], [2.725, 3.598, 12.527], [5.556, 7.717, 11.548], [4.932, 5.23, 7.661], [3.539, 5.602, 5.439], [9.28, 1.186, 14.15], [1.064, 1.588, 12.816], [0.9, 5.006, 5.142], [5.151, 9.592, 9.86], [0.221, 8.626, 9.308], [7.571, 8.212, 9.942], [0.846, 7.786, 10.595], [4.967, 3.49, 5.747], [1.839, 7.519, 5.652], [9.641, 3.481, 12.999], [8.409, 1.913, 5.624], [7.998, 6.759, 7.499], [3.024, 1.074, 7.986], [5.07, 5.983, 21.735], [6.182, 4.233, 21.445], [3.457, 11.15, 19.17], [8.903, 11.231, 21.247], [-0.571, 0.785, 17.608], [6.512, 2.484, 23.259], [4.768, 5.92, 19.614], [3.704, 2.48, 23.211], [8.902, 4.226, 21.243], [2.406, 11.23, 22.834], [1.513, 7.687, 17.869], [0.934, 11.23, 21.442], [6.184, 11.235, 21.445], [0.756, 9.537, 17.854], [-0.182, 2.48, 21.724], [4.485, 7.774, 17.721], [-0.18, 9.48, 21.727], [1.262, 9.481, 23.256], [1.261, 2.483, 23.25], [7.658, 4.23, 22.832], [-0.18, 5.979, 21.725], [8.661, 4.433, 19.048], [7.629, 2.667, 19.03], [6.697, 9.476, 15.708], [5.071, 9.484, 21.733], [7.671, 5.065, 17.223], [8.753, 7.666, 19.108], [7.461, 5.987, 19.53], [3.654, 11.233, 21.251], [3.168, 7.681, 19.198], [1.103, 5.685, 17.509], [7.657, 11.233, 22.834], [6.514, 5.981, 23.261], [0.931, 2.426, 17.938], [8.956, 2.481, 23.203], [3.704, 5.982, 23.21], [0.932, 7.73, 21.443], [5.068, 2.484, 21.734], [4.835, 9.526, 19.606], [2.068, 11.222, 17.555], [2.406, 7.729, 22.835], [2.404, 4.23, 22.834], [8.772, 0.91, 19.219], [8.901, 7.729, 21.243], [3.704, 9.48, 23.206], [4.719, 11.149, 17.514], [1.261, 5.98, 23.256], [-0.675, 9.506, 19.612], [4.879, 2.362, 19.584], [7.66, 7.731, 22.835], [6.514, 9.487, 23.26], [-0.387, 2.436, 19.632], [3.519, 4.091, 19.122], [2.327, 5.794, 19.239], [3.653, 7.731, 21.25], [8.956, 5.978, 23.2], [3.653, 4.231, 21.251], [0.933, 4.232, 21.438], [8.956, 9.476, 23.203], [2.239, 3.956, 17.55], [-1.046, 8.44, 17.369], [2.216, 9.515, 19.392], [2.354, 2.4, 19.46], [5.786, 9.387, 17.514], [-0.466, 6.114, 19.327], [6.182, 7.734, 21.45], [6.096, 2.158, 17.81], [5.963, 6.058, 18.026], [0.843, 9.67, 15.81], [7.178, 10.74, 18.233], [-0.264, 6.019, 15.929], [7.61, 5.166, 14.217], [-0.353, 4.077, 17.7], [7.137, 2.447, 16.129], [9.334, 8.405, 14.431], [9.217, 3.724, 15.486], [5.318, 6.279, 15.938], [7.77, 4.464, 12.087], [5.119, 4.072, 17.662], [9.158, 6.109, 11.296], [0.926, 7.551, 14.753], [3.889, 5.443, 14.077], [6.329, 2.831, 13.069], [8.969, 10.174, 15.685], [5.664, 0.838, 13.689], [4.399, 1.948, 15.156], [5.585, 3.978, 15.051], [0.742, 2.468, 15.852], [7.971, 7.068, 15.58], [2.22, 0.984, 15.096], [3.544, 1.006, 12.672], [7.062, 7.816, 17.916]]}, "notes_on_the_results": {"known_limit": "Where our DFT code holds a lanthanide's 4f shell in the core, it uses pslibrary's PAW files with an added f projector. That projector was set by agreement with VASP, so a repeat in VASP isn't wholly independent. "}, "run_times": ["melt and quench of 2 cells with the learned potential PET-MAD, 64 runs (164 atoms): 1,934 to 5,823 s each on 4 vCPUs (AMD EPYC, Intel Xeon).", "r²SCAN relaxation in VASP, 128 runs (164 atoms): 898 to 4,539 s each on 16 vCPUs (AMD EPYC, Intel Xeon).", "HSE06 single point in VASP, 4 runs (164 atoms): 1,324 to 2,390 s each on 16 vCPUs (AMD EPYC, Intel Xeon)."]}